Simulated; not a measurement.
{"compound": "Al2(CH2SiMe3)4(OiPr)2", "formula": "C22H58Al2O2Si4", "g_per_mol": 521.0, "ligands_with_charges_guessed_from_their_bond_lengths": {"CH2SiMe3": "C[Si](C)(C)[CH2-], bound by 1 C in the start", "OiPr": "CC(C)[O-], bound by 1 O to 2 metal atoms in the start"}, "crystal": "This packing is hypothetical. The start is the measured structure of In2(CH2SiMe3)4(OiPr)2 (at 150 K, Blake et al., 2011, doi:10.1021/om101166s; COD 4064161), with its In replaced by Al. A real crystal of the compound, if there is one, may pack or join in another way, which would probably make it less volatile. As it's used here, it's in P-1 and is made of molecules, with 2 C22H58Al2O2Si4 in a primitive cell.", "method": "Plane-wave PAW DFT in VASP 6.6.1, at 520 eV, without spin–orbit coupling. rev-vdW-DF2 relaxed the crystal, with its cell and in its starting symmetry unless a mode at Γ proved clearly unstable, and the free molecule. r²SCAN-D4, r²SCAN+rVV10 and, in all but the dearest crystals, PBE0-D4 are single points on those structures. The compound is taken to stay this crystal and to evaporate whole: melting, other crystal forms, the loss of a ligand and decomposition weren't calculated, so a value doesn't show that it can be sublimed. Each molecule is in a cube that keeps it over 9 Å from its images, with a dipole correction. The crystal's k-mesh is 2×2×1 for its energies, in a primitive cell of 9.4×10.1×18.8 Å, and repeats over at least 10.5 Å for its relaxation. PBE0's exact exchange is cut off at 7 Å in both phases. No other size of molecule was tried in the vapour. Its vibrations weren't calculated, so it has no vapour pressure, and the crystal's stability is untested.", "known_errors": ["In a check against measurements, rev-vdW-DF2 met our marks for enthalpies and temperatures, but missed our mark for changes between like compounds. They're mostly halides, carbonyls, cyclopentadienyls and β-diketonates, with no amide or alkoxide. Some vibrations, single points and gases' shapes were redone after its first scores.", "On 69 measured crystals the enthalpy's mean error was 13% in rev-vdW-DF2, 13% in r²SCAN-D4, 19% in r²SCAN+rVV10 and 11% in PBE0-D4, with biases of +8%, +3%, +17% and +3%. Part of that is the measurements', as two of one compound differ by 13% on average, in the 39 that have several. In rev-vdW-DF2 the change between 92 like pairs was off by 14 kJ/mol (81% of its mean size), with the right sign in 40 of the 53 changes of 10 kJ/mol or more.", "On 29, the kelvins at which a measured pressure is reached were off by 8%, 12%, 8% and 12%, in that order of methods, and the pressures by a mean 1.0, 1.6, 1.0 and 1.7 powers of ten. For the 16 metal-organics, hypothetical packings included, log10 of the calculated pressure over the measured one averaged +1.2, +1.9, +0.1 and +2.4, and 9 M(acac)3's entropies of sublimation were 12 to 20% too high, which r²SCAN+rVV10's high enthalpies offset.", "Hypothetical packings were off by 24% in 25 enthalpies and 15% in 6 temperatures, in rev-vdW-DF2. The worst temperature, ZrBr4's, was off by -44%.", "A second DFT program, our DFT code, repeated 44 early crystals' static energies on the same structures. It differed by a mean 1.5% in r²SCAN+rVV10, but was always lower in rev-vdW-DF2: by 4 to 7% for compounds with carbon, and by up to 18% for halides.", "In small crystals, 680 eV (six tested) or finer grids (five) moved the static energies by 0.6% at most. Another 3 Å on the least vacuum and the mesh's least repeat (eleven) moved them by up to 0.3%, or 2% in SbI3. A larger cell for the vibrations moved six crystals' entropies by up to 1.6%, and their lowest optical modes by up to 7%, but in 39 whose first cell had forces of over 0.04 eV/Å it moved the entropy by up to 6%, and in 17 of those a low mode by 10 to 58%. ", "For a random 30 early molecules of over 35 atoms, a longer search of the gas's shapes, from another seed, gained at most 0.6 kJ/mol (0.3% of the static energy). "], "spin": {"net_unpaired_electrons": "0", "about": "No other spin of the crystal's own molecule was calculated. The monomer's spin was chosen separately."}, "sublimation": [{"change": "Al2(CH2SiMe3)4(OiPr)2, crystal → Al2(CH2SiMe3)4(OiPr)2, gas", "static_energy_kJ_per_mol": {"rev-vdW-DF2": 158.7, "r²SCAN-D4": 136.1, "r²SCAN+rVV10": 155.6, "PBE0-D4": 133.2, "range": "25.5 kJ/mol, 17% of their mean size"}, "enthalpy_at_298_K_kJ_per_mol_guessed_as_2RT_less": {"rev-vdW-DF2": 153.8, "r²SCAN-D4": 131.1, "r²SCAN+rVV10": 150.7, "PBE0-D4": 128.3, "range": "25.5 kJ/mol, 18% of their mean size"}}, {"change": "1/2 Al2(CH2SiMe3)4(OiPr)2, crystal → AlC11H29OSi2 (the monomer), gas", "static_energy_kJ_per_mol": {"rev-vdW-DF2": 193.7, "r²SCAN-D4": 192.9, "r²SCAN+rVV10": 204.3, "PBE0-D4": 189.9, "range": "14.4 kJ/mol, 7% of their mean size"}, "enthalpy_at_298_K_kJ_per_mol_guessed_as_2RT_less": {"rev-vdW-DF2": 188.7, "r²SCAN-D4": 188.0, "r²SCAN+rVV10": 199.4, "PBE0-D4": 184.9, "range": "14.5 kJ/mol, 8% of their mean size"}}], "parts_of_the_first_static_energy_kJ_per_mol": {"parting_the_rigid_molecules_in_rev-vdW-DF2": 169.0, "their_relaxing_in_the_gas_in_rev-vdW-DF2": -10.3, "the_D4_term_of_r²SCAN-D4": 102.7, "the_D4_term_of_PBE0-D4": 161.4}, "in_rev-vdW-DF2": {"mean_bonds_Å": {"relaxed_crystal": {"Al–O": 1.871, "Al–C": 1.979}, "gas": {"Al–O": 1.871, "Al–C": 1.975}}, "crystal": {"density_g_per_cm3": 1.042, "short_contacts_between_molecules_Å": {"H···H": 2.17, "C···H": 2.75, "C···C": 3.38}, "space_group": "P-1", "hall_symbol": "-P 1", "cell_Å_and_degrees": [9.375, 10.051, 18.782, 96.92, 90.842, 108.719], "fractional_sites": "Si 0.6690 0.2701 0.4748; Si 0.1942 0.2837 0.3012; Si 0.8055 0.7605 0.0598; Si 0.3531 0.7704 0.1652; Al 0.8285 0.1525 0.3305; Al 0.7393 0.9370 0.2115; O 0.7638 0.1295 0.2338; O 0.8335 0.9693 0.3039; C 0.7422 0.3645 0.2382; C 0.7137 0.2051 0.1206; C 0.8950 0.9249 0.4229; C 0.8464 0.7355 0.3160; C 0.6871 0.2130 0.2005; C 0.8055 0.8610 0.3519; C 0.7514 0.4613 0.4590; C 0.7905 0.2364 0.5471; C 0.4749 0.2433 0.5095; C 0.2337 0.1137 0.3108; C 0.1561 0.2888 0.2029; C 0.3712 0.4374 0.3323; C 0.7134 0.5869 0.0954; C 0.9631 0.7375 0.0032; C 0.6724 0.8054 0.9977; C 0.3361 0.9233 0.1205; C 0.3365 0.6164 0.0939; C 0.1857 0.7140 0.2225; C 0.6541 0.1471 0.3898; C 0.0300 0.2943 0.3547; C 0.8758 0.9051 0.1369; C 0.5295 0.8190 0.2245; H 0.6799 0.4269 0.2154; H 0.8634 0.4150 0.2311; H 0.7237 0.3688 0.2962; H 0.6471 0.2591 0.0938; H 0.8339 0.2563 0.1121; H 0.6799 0.0944 0.0945; H 0.8718 0.8450 0.4603; H 0.0168 0.9610 0.4146; H 0.8634 0.0151 0.4487; H 0.8193 0.6506 0.3505; H 0.9676 0.7665 0.3070; H 0.7831 0.6919 0.2639; H 0.5651 0.1657 0.2081; H 0.6835 0.8269 0.3612; H 0.7571 0.5329 0.5091; H 0.8668 0.4849 0.4402; H 0.6810 0.4871 0.4188; H 0.7959 0.3083 0.5971; H 0.9073 0.2544 0.5310; H 0.7453 0.1268 0.5600; H 0.4791 0.3093 0.5613; H 0.4205 0.1313 0.5170; H 0.4014 0.2700 0.4711; H 0.3343 0.1087 0.2822; H 0.2545 0.1033 0.3675; H 0.1372 0.0214 0.2881; H 0.2546 0.2858 0.1720; H 0.1316 0.3860 0.1940; H 0.0590 0.1976 0.1800; H 0.4668 0.4312 0.2999; H 0.4044 0.4388 0.3891; H 0.3549 0.5399 0.3272; H 0.6585 0.5010 0.0518; H 0.8006 0.5563 0.1230; H 0.6280 0.5939 0.1341; H 0.9172 0.6644 0.9535; H 0.0328 0.8397 0.9875; H 0.0380 0.6942 0.0320; H 0.6148 0.7142 0.9570; H 0.7366 0.8928 0.9687; H 0.5850 0.8392 0.0259; H 0.2266 0.8922 0.0899; H 0.4248 0.9588 0.0825; H 0.3415 0.0155 0.1600; H 0.2292 0.5884 0.0617; H 0.3368 0.5218 0.1181; H 0.4285 0.6394 0.0570; H 0.0774 0.6848 0.1908; H 0.1861 0.6222 0.2493; H 0.1895 0.8012 0.2650; H 0.6038 0.0372 0.4026; H 0.5668 0.1620 0.3540; H 0.0590 0.2912 0.4119; H 0.0189 0.4007 0.3533; H 0.9709 0.8877 0.1660; H 0.9262 0.0060 0.1146; H 0.5360 0.7170 0.2390; H 0.5045 0.8739 0.2755"}, "gas": {"Al2(CH2SiMe3)4(OiPr)2": {"search": "The learned potential OrbMol-v2 relaxed 72 shaken starts, with any groups turned, and no other isomer tried. DFT relaxed the shape that it has in the crystal's start, and the potential's lowest. The second ended lower, by 4.4 kJ/mol.", "ligand_atoms_at_bonding_distance": "Al has 2 C and 2 O (×2)", "dipole_D": 0.43, "structure_Å": "Si -2.914 -2.769 -2.385; Si -0.180 -2.762 2.773; Si 3.205 2.619 1.843; Si -0.127 3.306 -2.239; Al -0.845 -1.286 -0.192; Al 0.878 0.963 0.091; O -0.876 0.456 0.493; O 0.947 -0.832 -0.445; C -3.193 0.375 1.224; C -1.642 2.215 1.994; C 1.661 -2.922 -1.451; C 3.287 -1.028 -1.046; C -2.020 1.273 0.859; C 1.861 -1.415 -1.411; C -1.990 -4.416 -2.396; C -3.647 -2.507 -4.105; C -4.342 -2.877 -1.154; C -0.711 -4.267 3.781; C 1.680 -2.889 2.476; C -0.516 -1.219 3.806; C 4.589 2.350 0.585; C 3.988 2.660 3.560; C 2.408 4.300 1.521; C -1.588 2.374 -2.985; C -0.782 4.556 -0.985; C 0.696 4.288 -3.627; C -1.774 -1.354 -1.937; C -1.118 -2.701 1.151; C 1.923 1.261 1.740; C 1.118 2.114 -1.498; H -4.075 0.988 1.461; H -2.950 -0.240 2.104; H -3.465 -0.290 0.389; H -2.486 2.886 2.218; H -1.396 1.646 2.903; H -0.777 2.842 1.729; H 2.325 -3.370 -2.206; H 1.895 -3.368 -0.472; H 0.627 -3.185 -1.722; H 3.553 -1.431 -0.056; H 3.414 0.065 -1.027; H 3.991 -1.434 -1.789; H -2.289 1.870 -0.033; H 1.609 -0.988 -2.402; H -2.662 -5.237 -2.697; H -1.151 -4.401 -3.112; H -1.584 -4.669 -1.403; H -4.331 -3.325 -4.387; H -2.854 -2.455 -4.870; H -4.214 -1.563 -4.154; H -5.048 -3.673 -1.441; H -4.910 -1.932 -1.119; H -3.988 -3.097 -0.134; H -1.789 -4.232 4.010; H -0.521 -5.202 3.229; H -0.167 -4.326 4.738; H 2.227 -2.901 3.433; H 2.049 -2.037 1.884; H 1.936 -3.816 1.937; H 0.010 -1.275 4.774; H -1.591 -1.102 4.021; H -0.169 -0.312 3.288; H 5.364 3.126 0.689; H 5.078 1.373 0.734; H 4.222 2.387 -0.453; H 4.749 3.453 3.643; H 3.227 2.843 4.336; H 4.476 1.700 3.795; H 1.567 4.483 2.211; H 2.019 4.376 0.494; H 3.135 5.117 1.663; H -2.268 3.071 -3.502; H -2.178 1.839 -2.224; H -1.253 1.626 -3.722; H 0.032 5.142 -0.530; H -1.349 4.084 -0.168; H -1.460 5.269 -1.485; H 1.549 4.872 -3.246; H 1.078 3.619 -4.415; H -0.009 4.992 -4.097; H -1.005 -1.267 -2.733; H -2.369 -0.423 -2.028; H -0.930 -3.663 0.631; H -2.200 -2.720 1.394; H 2.425 0.302 1.980; H 1.212 1.425 2.573; H 2.039 2.704 -1.317; H 1.377 1.428 -2.333"}, "AlC11H29OSi2 (the monomer)": {"search": "The learned potential OrbMol-v2 relaxed 40 shaken starts, with its groups turned and its ligands swung about the metal. DFT relaxed the shape that it has in the crystal's start, and the potential's lowest. The second ended lower, by 2.7 kJ/mol.", "net_unpaired_electrons": 0, "ligand_atoms_at_bonding_distance": "Al has 2 C and 1 O", "dipole_D": 1.25, "structure_Å": "Si 2.000 -0.077 -2.117; Si -2.158 -1.657 0.955; Al -0.589 0.778 -0.425; O -0.290 1.449 1.124; C 1.388 1.671 2.826; C 0.090 3.669 1.975; C 0.720 2.326 1.621; C 1.235 -1.728 -2.613; C 2.934 -0.290 -0.492; C 3.216 0.459 -3.452; C -3.324 -3.093 0.586; C -0.438 -2.360 1.301; C -2.752 -0.726 2.476; C 0.634 1.196 -1.893; C -2.085 -0.470 -0.505; H 0.641 1.487 3.613; H 1.839 0.708 2.544; H 2.180 2.318 3.236; H -0.379 4.122 1.089; H 0.845 4.369 2.365; H -0.688 3.526 2.742; H 1.490 2.493 0.837; H 0.541 -2.107 -1.845; H 0.670 -1.638 -3.555; H 2.012 -2.495 -2.763; H 3.771 -0.997 -0.606; H 2.283 -0.681 0.309; H 3.352 0.668 -0.141; H 4.013 -0.289 -3.593; H 3.697 1.415 -3.191; H 2.708 0.595 -4.420; H -4.343 -2.732 0.374; H -2.984 -3.666 -0.292; H -3.384 -3.790 1.438; H -0.017 -2.876 0.422; H -0.472 -3.091 2.125; H 0.263 -1.563 1.601; H -2.768 -1.377 3.365; H -3.773 -0.334 2.331; H -2.087 0.128 2.683; H 1.097 2.184 -1.717; H 0.065 1.264 -2.839; H -2.027 -1.031 -1.456; H -3.038 0.092 -0.532"}}}, "run_times": ["r²SCAN single point on a molecule, to choose its spin, in VASP (88 atoms): 77 s on 32 vCPUs (AMD EPYC).", "rev-vdW-DF2 relaxation of a crystal and its cell in VASP (176 atoms): 1,818 s on 16 vCPUs (AMD EPYC).", "single points on a crystal, up to r²SCAN+rVV10, in VASP (176 atoms): 895 s on 16 vCPUs (AMD EPYC).", "single points on a crystal, up to PBE0, in VASP (176 atoms): 3,565 s on 16 vCPUs (AMD EPYC).", "rev-vdW-DF2 single point on a molecule in its crystal's shape, in VASP (88 atoms): 129 s on 32 vCPUs (AMD EPYC).", "a search of a molecule's shapes, with the learned potential OrbMol-v2, 3 runs (44 to 88 atoms): 156 to 427 s each on 8 vCPUs (AMD EPYC, Intel Xeon).", "rev-vdW-DF2 relaxation of a molecule in VASP, 2 runs (88 atoms): 795 to 892 s each on 32 vCPUs (AMD EPYC).", "single points on a molecule, up to r²SCAN+rVV10, in VASP (88 atoms): 433 s on 32 vCPUs (AMD EPYC).", "single points on a molecule, up to PBE0, in VASP (88 atoms): 468 s on 32 vCPUs (AMD EPYC).", "r²SCAN single point on a molecule, to choose its spin, in VASP (44 atoms): 79 s on 16 vCPUs (AMD EPYC).", "rev-vdW-DF2 relaxation of a molecule in VASP, 2 runs (44 atoms): 423 to 1,904 s each on 16 vCPUs (AMD EPYC, Intel Xeon).", "single points on a molecule, up to r²SCAN+rVV10, in VASP (44 atoms): 525 s on 16 vCPUs (AMD EPYC).", "single points on a molecule, up to PBE0, in VASP (44 atoms): 410 s on 16 vCPUs (AMD EPYC)."]}